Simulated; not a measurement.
{"formula": "In3Te3I", "space_group": "Pnma", "property": "refractive index and optical absorption", "method": {"name": "r²SCAN+rVV10 by independent particles, moved to HSE06's gap, without excitons, local fields, phonons or spin–orbit coupling", "program": "dft", "known_error": "In our tests on 54 crystals with direct gaps over 1.2 eV, it missed the refractive index measured below the gap by 3% on average, while Abbe numbers were about a quarter too high, and absorption near the edge was often only half the measured."}, "notes": ["Local fields would lower the index and the absorption most for light polarised perpendicular to its chains. If p, d or f levels of Te and I form a band edge, spin–orbit coupling mixes them, which can brighten a weak or forbidden transition, though not one that parity forbids, and can shrink the spread between polarisations.", "The onsets share the error of HSE06's gap. In our tests on 150 semiconductors to which it gave 1 to 4 eV, HSE06 missed the measured gap by 0.3 eV on average, and was up to about 1 eV too narrow in ionic ones.", "The remaining notes are on the crystal's structure and ground state.", "The gap in r²SCAN+rVV10 is typically 20 to 30% too narrow, by our tests.", "With spin–orbit coupling a gap in r²SCAN+rVV10 is usually too narrow, so it needn't be nearer the real one than the gap without."], "caution": "Some of these results are doubtful; see the notes after them.", "values": {"refractive_index_at_long_wavelengths": 2.82, "electronic_permittivity": 7.97, "refractive_index_at_589_nm": 3.38, "refractive_index_at_589_nm_by_polarisation": {"along a": 3.46, "along b": 3.24, "along c": 3.44}, "birefringence_at_long_wavelengths": 0.063, "birefringence_at_589_nm": 0.222, "abbe_number": null, "onset_of_direct_absorption_at_1_per_μm_eV": 2.12, "onset_above_band_gap_eV": 0.15, "onset_of_direct_absorption_at_10_per_μm_eV": 2.67, "direct_absorption_at_589_nm_per_μm": 0.7, "efficiency_of_an_ideal_solar_cell_0.5_μm_thick_by_direct_absorption_percent": 19.0}, "structure": {"cell": {"a": 11.728, "b": 4.323, "c": 20.118}, "sites": [["In", "4c", 0.0554, 0.25, 0.1055], ["In", "4c", 0.1528, 0.25, 0.6326], ["In", "4c", 0.1793, 0.25, 0.9872], ["Te", "4c", 0.0891, 0.25, 0.8565], ["Te", "4c", 0.1598, 0.25, 0.4929], ["Te", "4c", 0.2404, 0.25, 0.1983], ["I", "4c", 0.4303, 0.25, 0.8273]], "relaxed_in": "r²SCAN+rVV10", "starting_structure": "a measured one from the Crystallography Open Database"}, "ground_state": {"method": "r²SCAN+rVV10", "program": "dft", "energy_above_hull_meV_per_atom": 0, "magnetic_order": "none"}, "notes_on_the_results": {"notes": ["Every transition is moved up by 0.34 eV, which makes the least direct gap 2.01 eV, as in HSE06. The band gap in HSE06 is 1.96 eV, and without phonons nothing is absorbed between the two.", "The transition across r²SCAN+rVV10's least direct gap, at Γ, is weak: its Kane energy 2|p|²/m is 0.17 eV, as a mean over polarisations (0.00 along a, 0.00 along b and 0.50 along c). The first transition at that point whose mean Kane energy is 1 eV or more lies 0.28 eV higher.", "Some polarisation reaches 1 per μm at 2.10 eV, and at 2.18 eV all of them do, a spread of 0.08 eV. By axis, it is first reached at 2.11 eV along a, 2.18 eV along b and 2.10 eV along c.", "Up to 9 eV, the mean ε₂, smoothed by 0.1 eV, has a peak of 12 at 4.1 eV.", "Light of 589 nm lies above the direct gap, so the index there is the real part of a complex one, which we haven't tested and which can change fast with the wavelength. The mean index rises by 0.4308 from 656 to 486 nm, for an Abbe number of 5.6, which doesn't count, since the crystal absorbs at or near those wavelengths.", "Sunlight (AM1.5G) offers 15.4 mA/cm² above the band gap of 1.96 eV, of which a film 500 nm thick on a mirror, with no reflection at its front, absorbs 12.4. With only the radiative loss of a perfect absorber with that gap, a film's efficiency would be 19.0%.", "Spin–orbit coupling, which is left out, narrows the least direct gap by 0.09 eV, and may move the onsets by as much.", "The remaining notes are on the crystal's structure and ground state.", "The ground state's band edges weren't searched for again with spin–orbit coupling, so its gap with that may be too wide."]}, "run_times": {"this_property": ["HSE06 single point with band energies (28 atoms, 6 k-points, bands at 6 k-points): 43 s on 32 vCPUs (Intel Xeon).", "r²SCAN+rVV10 single point with independent-particle optics (28 atoms, 20 k-points, 10-point k-mesh for the optics, 380 bands, k·p interpolation between the k-points): 76 s on 16 vCPUs (AMD EPYC).", "r²SCAN+rVV10 single point with independent-particle optics (28 atoms, 20 k-points, 1 k-point for the optics, 58 empty bands): 53 s on 16 vCPUs (AMD EPYC).", "Together these used 57 vCPU-minutes."]}}